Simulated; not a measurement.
{"formula": "MnGaB", "space_group": "Cmmm", "property": "plasma frequency and Fermi velocity", "method": {"name": "r²SCAN", "program": "The DFT code and BoltzTraP2 26.3.1", "known_error": "In our tests on 28 metals, its plasma frequencies missed the measured ones by 13% in the median and were mostly too high, most of all in the magnets Fe and FeSn, at 1.7 and 2.6 times the measured."}, "notes": ["BoltzTraP2 interpolated the bands from 674 irreducible k-points. The sums over the Fermi surface are at 300 K, without spin–orbit coupling. The plasma frequency is Drude's, unscreened. All electrons are taken to have one mean free path λ, which isn't calculated. Correlations that make electrons heavier are left out.", "These are the figures of the magnetic order that is given, and can change much with that order.", "The remaining notes are on the crystal's structure and ground state.", "r²SCAN can give a metal moments that are too large, or that the real one lacks, and can choose the wrong order."], "caution": "The crystal's structure or ground state is in some doubt; see the notes after the results.", "values": {"plasma_frequency_eV": 3.29, "rms_fermi_velocity_1e5_m_per_s": 4.22, "resistivity_times_mean_free_path_1e-16_ohm_m2": 20.4, "lowest_plasma_frequency_eV": 1.34, "highest_plasma_frequency_eV": 4.12, "resistivity_times_mean_free_path_along_best_axis_1e-16_ohm_m2": 13.2, "resistivity_times_mean_free_path_along_worst_axis_1e-16_ohm_m2": 90.0}, "structure": {"cell": {"a": 2.922, "b": 16.397, "c": 2.922}, "sites": [["Mn", "4i", 0, 0.1788, 0], ["Ga", "4j", 0, 0.4239, 0.5], ["B", "4j", 0, 0.2781, 0.5]], "relaxed_in": "r²SCAN", "starting_structure": "a calculated one from the Alexandria database"}, "ground_state": {"method": "r²SCAN", "program": "dft", "energy_above_hull_meV_per_atom": 86, "magnetic_order": "antiferromagnetic"}, "notes_on_the_results": {"notes": ["The plasma frequency is 4.12 eV along c, 3.71 along a and 1.34 along b, with a root mean square of 3.29. On their own k-mesh, these sums have 0.27 states per eV and atom at the Fermi level.", "The resistivity times λ is 13.2 × 10⁻¹⁶ Ω m² along c, 16.6 along a and 90.0 along b, with a harmonic mean of 20.4.", "The remaining notes are on the crystal's structure and ground state.", "Against the structure on which the magnetic orders were first compared, the lowest one's relaxation strains the crystal by up to 2.1%."]}, "run_times": {"this_property": ["r²SCAN single point with band energies, 5 runs (12 atoms, 576 k-points, spin-polarised): from 21 s (bands at 108 k-points) to 34 s (bands at 272 k-points) on 16 vCPUs (AMD EPYC), summing to 2.5 min.", "BoltzTraP2, band interpolation and Boltzmann transport, 3 runs (12 atoms, 12 bands): from 6 s (272 irreducible k-points) to 9 s (674 irreducible k-points) on 4 vCPUs (AMD EPYC), summing to 22 s.", "Together these used 42 vCPU-minutes."]}}